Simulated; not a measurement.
{"formula": "GaS", "space_group": "P6_3/mmc", "property": "a U for most anions' p and metals' d shells, and the gap", "method": {"name": "ACBN0, starting from the crystal as relaxed in r²SCAN+rVV10", "program": "Octopus 16.4; Quantum ESPRESSO 7.5", "run_in": "PBEsol+U by ACBN0", "as_run": ["Octopus calculated a U, less its J, for each shell below, from its own orbitals and occupations by ACBN0, self-consistently in PBEsol, without spin or spin–orbit coupling and with no atom moved."], "by_quantity": ["band gap: PBEsol with ACBN0's U's"], "in_general": "ACBN0 gives most anions' p shells and most metals' filled or filling d shells a U, from their Hartree–Fock energy, self-consistently in PBEsol without spin–orbit coupling. Its orbitals aren't orthogonalised, which can change gaps by 1 eV. A magnet starts from its ground state's order, and its orbitals' states aren't searched. On 67 crystals, four magnetic, our tests missed measured gaps by 0.5 eV on average, and by up to 2.4. Octopus calculates the U's and the bands, and Quantum ESPRESSO checks the gap with the same U's. Our own scripts read the gaps from them."}, "notes": ["Octopus calculated a U, less its J, for each shell below, from its own orbitals and occupations by ACBN0, self-consistently in PBEsol, without spin or spin–orbit coupling and with no atom moved.", "Hubbard U: Ga 3d 19.90 and S 3p 4.21 eV. No other shell gets one. A state counts towards a U by its share on that shell, so the U is smaller, often by half, where the shell's band mixes with another.", "The band edges were sought on the k-mesh, and at the ground state's own edges and nearest valleys."], "structure": {"cell": {"a": 3.579, "c": 15.565}, "sites": [["Ga", "4f", "1/3", "2/3", 0.1717], ["S", "4f", "1/3", "2/3", 0.6029]], "relaxed_in": "r²SCAN+rVV10", "starting_structure": "a measured one from the Crystallography Open Database"}, "values": {"band_gap_by_ACBN0_in_eV": 1.9, "mean_U_of_the_most_electronegative_anion's_p_shell_by_ACBN0_in_eV": 4.2}, "notes_on_the_results": {"notes": ["Band gap: those U's give 1.90 eV (Quantum ESPRESSO, which checks it, gives 1.91 eV). It is indirect, and the least direct one is 2.17 eV. In plain PBEsol, on the same structure, the gap is 1.49 eV."]}, "run_times": {"this_calculation": ["Octopus, PBEsol ACBN0 self-consistent DFT+U ground state with a second run without U (8 atoms, 32 k-points, 22×22×92 real-space grid): 7.1 min on 16 vCPUs (AMD EPYC)."]}}